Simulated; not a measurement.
{"formula": "Tl2BaPaSe4", "space_group": "P2/m", "property": "relaxed structure and formation energy", "method": {"name": "r²SCAN+rVV10", "program": "dft", "known_error": "On compounds of Pa to Cm in our tests, with or without rVV10, it missed over 50 measured formation enthalpies by 0.07 to 0.08 eV per atom and 147 volumes by 2.2% on average. Its competing phases and elements may have used any of our builds. Put on one zero, their energies agreed within 0.13 meV per atom in nine of ten, but about one magnetic run in fifty ended in another state."}, "notes": ["A learned potential took the relaxation's first steps, and DFT finished it. No distortion of lower symmetry was looked for, except any that an order of spins or orbitals brings, so the crystal may be unstable against one.", "The values with spin–orbit coupling rest on a further run, with no atom moved and the spins started along c. All the others leave it out. With Pa to Cm we haven't tested the coupling's effect on the formation energy against measurement, and it can differ much between functionals and between programs.", "The hull is built from a list of measured and predicted phases of these elements, in the same method. Most of those were relaxed by a learned potential and then loosely by DFT, which in a few left the potential's cell as it was.", "In our tests the cohesive energies of Th to Cm missed by up to 1 eV per atom.", "Without spin–orbit coupling, which lowers free atoms of Tl, Pb, Bi and Po, the cohesive energy is too high.", "A label such as Tl1 counts that element's sites, in the structure's order.", "Our list of phases has no other structure of this formula, so none was compared.", "Few compounds of Pa have been made, so a missing competing phase is likelier than usual.", "A partly filled 5f shell has several states in r²SCAN, and a calculation can end in one that is up to 0.1 eV per atom above the lowest, with another gap and another ranking of the magnetic orders.", "The moments on protactinium are the spins alone, without the orbital moment, which opposes the spin and is usually as large or larger. The real moments on protactinium, and their order, may be quite different, or they may vanish.", "Protactinium has no stable isotope, so this crystal is radioactive.", "r²SCAN+rVV10 can give a metal moments that are too large, or that the real one lacks, and can choose the wrong order."], "caution": "Some of these results are doubtful; see the notes after them.", "values": {"formation_energy_eV_per_atom": -1.354, "energy_above_hull_meV_per_atom": 71, "cohesive_energy_eV_per_atom": 4.43, "band_gap_eV": 0.0, "states_at_fermi_level_per_eV_per_atom": 0.21, "unenhanced_sommerfeld_coefficient_mJ_per_K2_per_mol_of_atoms": 0.5, "density_g_per_cm3": 7.03, "volume_Å3_per_atom": 32.26, "magnetic_order": "ferromagnetic", "kind_of_order_is_decided_in_this_method": false, "net_moment_μB_per_formula_unit": 1.0, "formation_energy_with_spin_orbit_eV_per_atom": -1.319, "band_gap_with_spin_orbit_eV": 0.0, "states_at_fermi_level_with_spin_orbit_per_eV_per_atom": 0.39, "dimensions_of_bonding": 3, "is_polar": false, "nearest_neighbours_Å": {"Pa–Se": 2.81, "Ba–Se": 3.19, "Tl–Se": 3.22}, "neighbours": {"Tl1": "6 Se (4 at 3.44 and 2 at 3.59 Å) [TlSe₆ octahedron, angles 78 to 102°]", "Tl2": "6 Se at 3.22 Å [TlSe₆ octahedron, angles 78 to 102°]", "Ba": "6 Se (4 at 3.19 and 2 at 3.22 Å) [BaSe₆ octahedron, angles 79 to 101°]", "Pa": "6 Se (2 at 2.81 and 4 at 2.94 Å) [PaSe₆ octahedron, angles 85 to 95°]", "Se1": "1 Pa at 2.81 Å, 2 Ba at 3.19 Å and 3 Tl (2 at 3.22 and 1 at 3.59 Å)", "Se2": "2 Pa at 2.94 Å, 1 Ba at 3.22 Å and 3 Tl (1 at 3.22 and 2 at 3.44 Å)"}, "lowest_mixture_of_other_formulas": [{"formula": "Ba5Pa3Se12", "space_group": "P-62m", "share_of_atoms": 0.5, "formation_energy_eV_per_atom": -2.054, "structure_is_by_analogy": true}, {"formula": "Tl4PaSe4", "space_group": "C2/m", "share_of_atoms": 0.45, "formation_energy_eV_per_atom": -0.884, "structure_is_from": "Alexandria"}, {"formula": "Tl", "share_of_atoms": 0.05}], "energy_above_that_mixture_meV_per_atom": 71}, "structure": {"cell": {"a": 7.832, "b": 4.343, "c": 7.982, "beta": 108.1}, "sites": [["Tl", "1a", 0, 0, 0], ["Tl", "1e", 0.5, 0.5, 0], ["Ba", "1f", 0, 0.5, 0.5], ["Pa", "1g", 0.5, 0, 0.5], ["Se", "2m", 0.2785, 0, 0.7181], ["Se", "2n", 0.2876, 0.5, 0.287]], "relaxed_in": "r²SCAN+rVV10", "before_relaxation": {"source": "a calculated one from the Alexandria database", "space_group": "P2/m", "cell": {"a": 7.9, "b": 4.404, "c": 8.104, "beta": 108.27}, "sites": [["Tl", "1a", 0, 0, 0], ["Tl", "1e", 0.5, 0.5, 0], ["Ba", "1f", 0, 0.5, 0.5], ["Pa", "1g", 0.5, 0, 0.5], ["Se", "2m", 0.2801, 0, 0.7156], ["Se", "2n", 0.2936, 0.5, 0.2926]]}}, "notes_on_the_results": {"notes": ["The states at the Fermi level are averaged over about 0.1 eV. Its bands overlap so little that this average may be what gives it most of them, so they and the Sommerfeld coefficient are only rough.", "Another state ties with parallel spins, which are shown by convention.", "Through its 6 Se, Tl1 shares edges with 6 Tl, 4 Ba and 2 Pa, and corners with 6 Pa. Through its 6 Se, Tl2 shares edges with 6 Tl, 2 Ba and 4 Pa, and corners with 6 Ba. Through its 6 Se, Ba shares edges with 6 Tl, 2 Ba and 4 Pa, and corners with 6 Tl. Through its 6 Se, Pa shares edges with 6 Tl, 4 Ba and 2 Pa, and corners with 6 Tl.", "The formation energy is relative to hcp Tl, bcc Ba, tetragonal Pa and trigonal Se.", "The magnetic order is undecided, since the lowest states are too close to rank with confidence.", "It has no gap, as the valence and conduction bands overlap, by at least 0.20 eV. r²SCAN puts the filled 5f levels of protactinium too high and the empty ones too low, which can close a gap, and then makes its magnetic order unreliable.", "With spin–orbit coupling it has no gap, as the valence and conduction bands, of both spins together, overlap by at least 0.30 eV. Without it there is none, as they overlap by at least 0.20 eV. The two overlaps come from different k-points, so a change in them needn't all be the coupling's."]}, "run_times": {"relaxation_and_ground_state": ["The learned potential PET-MAD, first guess at the structure, which DFT may not use (8 atoms): 14 s on 4 vCPUs (AMD EPYC).", "r²SCAN+rVV10 single point, 2 runs (8 atoms): 17 s (180 k-points, light settings) and 18 s (36 k-points, spin-polarised) on 4 vCPUs (Intel Xeon).", "r²SCAN+rVV10 single point, 15 runs (spin-polarised, light settings): from 9 s (8 atoms, 192 k-points) to 44 s (16 atoms, 105 k-points) on 16 vCPUs (Intel Xeon), summing to 6.0 min.", "r²SCAN+rVV10 relaxation, 4 runs (spin-polarised): from 37 s (8 atoms, 144 k-points, 7 steps) to 86 s (8 atoms, 336 k-points, 5 steps) on 16 vCPUs (Intel Xeon), summing to 4.0 min.", "r²SCAN+rVV10 single point (16 atoms, 96 k-points, spin-polarised, light settings): 1.7 min on 16 vCPUs (Intel Xeon).", "r²SCAN+rVV10 single point with band energies, 5 runs (8 atoms, 392 k-points, spin-polarised): from 34 s (bands at 22 k-points) to 98 s (bands at 261 k-points) on 16 vCPUs (Intel Xeon), summing to 4.4 min.", "r²SCAN+rVV10 single point with density of states (8 atoms, 80 k-points, 640-point k-mesh for the density of states, spin-polarised): 17 s on 16 vCPUs (Intel Xeon).", "r²SCAN+rVV10+SOC single point with density of states (8 atoms, 80 k-points, 640-point k-mesh for the density of states): 56 s on 16 vCPUs (Intel Xeon).", "r²SCAN+rVV10+SOC single point with band energies (8 atoms, 80 k-points, bands at 16 k-points): 33 s on 16 vCPUs (Intel Xeon).", "Together these used 4.8 vCPU-hours."]}}